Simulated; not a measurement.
{"formula": "DyMoO4Cl", "space_group": "C2/m", "property": "point defect", "of": {"defect": "F on O's site", "site": ["O", "8j", 0.1997, 0.3106, 0.1529]}, "method": {"name": "HSE06 supercell at one k-point, with the atoms held where r²SCAN left them after a search in PBEsol, and corrected for its size", "program": "VASP 6.6.1, with our DFT code for the band gap and the permittivities, and pydefect 0.10.1 for the correction"}, "notes": ["Charges from +1 to −1 were calculated, in a supercell of 56 atoms whose images lie 9.9 Å apart. There, at one mean-value k-point, away from Γ, VASP relaxed twelve defect structures with PBEsol, and then, with r²SCAN, the best at each charge that the defect held. A relaxation stops, often at its first step in the second functional, once it is predicted to gain under 4 meV more in the first or 8 meV in the second, and that gain is counted. One that runs out of steps may have up to 50 meV left. The size correction (after Kumagai and Oba) uses a static permittivity of 8.2 to 9.9 by axis. Of three sites it is on the one that is lowest at a charge of +1, by 0.04 and 0.15 eV in PBEsol. Its other charges were started only there, and on another site its levels may differ.", "Only the nearest neighbours are listed, so longer bonds may be left out.", "In such a compound of Mo, HSE06's gap may be too wide as well as too narrow, and the levels' depths err with it.", "The remaining notes are on the crystal's structure and ground state.", "Dy is calculated as trivalent, with its 4f electrons held in the core, so their moment and levels are left out. Its PAW file is pslibrary's, regenerated with an added f projector that was set by agreement with VASP.", "The gap in r²SCAN is usually too narrow, but the 4f levels that are left out, above all Pr's and Tb's, can really lie inside a wide gap, and make the real one narrower still."], "caution": "Some of these results are doubtful; see the notes after them.", "values": {"host_band_gap_eV": 3.8, "stable_charges": [1, 0], "transition_levels": [{"charges": "+1/0", "above_valence_band_eV": 2.49, "below_conduction_band_eV": 1.31}]}, "structure": {"cell": {"a": 10.223, "b": 7.224, "c": 6.82, "beta": 107.25}, "sites": [["Dy", "4i", 0.2229, 0, 0.1105], ["Mo", "4i", 0.3625, 0, 0.7315], ["O", "4i", 0.2953, 0, 0.4654], ["O", "4i", 0.4584, 0, 0.2007], ["O", "8j", 0.1997, 0.3106, 0.1529], ["Cl", "4i", 0.0092, 0, 0.7636]], "relaxed_in": "r²SCAN", "starting_structure": "a calculated one from the Materials Project"}, "ground_state": {"method": "r²SCAN", "program": "our DFT code", "energy_above_hull_meV_per_atom": 0, "magnetic_order_without_4f_moments": "none"}, "notes_on_the_results": {"notes": ["VASP then ran HSE06 on three of the defect's structures and on the perfect cell, with the atoms held. Those are the states that were stable in r²SCAN or might become so, and the hybrid hasn't tested any other charge. The valence-band top is the perfect cell's highest level, moved by r²SCAN's step from its k-point to the true top, and the gap of 3.8 eV is HSE06's by our DFT code. The 4f electrons of Dy are held in the core, so any band edge, level or trapping that they would bring is left out.", "As the Fermi level rises through the gap, the defect's charge goes from +1 to 0. (+1/0) lies 2.49 eV above the valence-band top and 1.31 eV below the conduction-band bottom. No negative state was found to be stable in the gap (though the crossing (0/−1) lies only 0.43 eV inside the conduction band).", "Counting from the valence-band top, the study from r²SCAN's energies, in the same gap, has (+1/0) at 2.67 eV.", "At a charge of +1, it has 1 Mo at 2.06 Å and 2 Dy at 2.34 to 2.40 Å, where O had 1 Mo at 1.79 Å and 2 Dy at 2.28 to 2.56 Å, and lies 0.4 Å off the site, and one Cl atom has moved 1.1 Å towards the defect's site. At a charge of 0, with one unpaired electron and 85% of the atoms' spin on one Mo, it has 1 Mo at 2.03 Å and 2 Dy at 2.35 to 2.46 Å, where O had 1 Mo at 1.79 Å and 2 Dy at 2.28 to 2.56 Å.", "At a charge of −1, HSE06 leaves a force of 1.7 eV/Å, net of any in the perfect cell, on an atom of a localised state that misses being stable by 0.43 eV, so that state might gain up to some tenths of an eV by relaxing."], "on_the_method": {"known_error": "Twenty donors' levels were 0.13 eV from measured ones on average, but the eight deeper than 0.1 eV were 0.3 off and the worst 1.2."}}, "run_times": {"this_property": ["Our DFT code, r²SCAN single point (14 atoms, 48 k-points): 18 s on 4 vCPUs (Intel Xeon).", "Our DFT code, HSE06 single point with band energies (14 atoms, 48 k-points, bands at 5 k-points): 2.0 min on 16 vCPUs (Intel Xeon).", "Our DFT code, r²SCAN single point with band energies (14 atoms, 84 k-points, bands at 4 k-points): 22 s on 4 vCPUs (Intel Xeon).", "Our DFT code, r²SCAN DFPT Γ-point phonons, permittivity and Born charges with their ground state (14 atoms, 48 k-points): 9.4 min on 16 vCPUs (Intel Xeon).", "pydefect, finite-size charge corrections, 13 runs: 2 s each on 4 vCPUs, summing to 26 s.", "Its runs, timed or not, include those on the perfect crystal, and the semilocal search for the defect's structures."]}}